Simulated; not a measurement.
{"formula": "YAm2TaO6", "space_group": "P2_1/c", "property": "effective masses", "method": {"name": "r²SCAN without spin–orbit coupling or phonons, as the bare bands' conductivity masses, averaged over each edge's carriers at 300 K", "program": "The DFT code and BoltzTraP2 26.3.1"}, "notes": ["A carrier's mass is the harmonic mean over directions.", "The distance to the next band is the least at one k-point, among the states within 0.1 eV of the edge.", "The moments are held in their order, which a real crystal may have lost at 300 K. Another order, even of nearly the same energy, can halve or double a heavy mass.", "In reality an actinide's 5f bands are much changed by spin–orbit coupling and by correlation, which are left out, so the figures for any edge that is made of them are only a rough guide.", "Coordinates of k are in the reciprocal axes of the conventional cell.", "The remaining notes are on the crystal's structure and ground state.", "Nearly all the compounds of Am from which the hull is built are copies of like elements' compounds, so a missing competing phase is likelier than usual.", "A partly filled 5f shell has several states in r²SCAN, and a calculation can end in one that is up to 0.1 eV per atom above the lowest, with another gap and another ranking of the magnetic orders. In our tests against measurement, r²SCAN bound trivalent americium too weakly, by about 0.8 eV for each Am atom, and tetravalent by 0.4. So it can make americium divalent where it really isn't.", "The ground state's moments on americium are the spins alone, without the orbital moments that spin–orbit coupling brings. In trivalent americium, the usual kind, the orbital moment cancels the spin, so americium may really have no moment.", "r²SCAN puts the filled 5f levels of americium too high and the empty ones too low, so the real gap may be much wider than r²SCAN's, as it was by 1.5 to 2 eV in our tests of three dioxides.", "The ground state's two gaps alone don't show whether spin–orbit coupling has inverted the bands.", "With spin–orbit coupling a gap in r²SCAN is usually too narrow, unless the bands are inverted, so it needn't be nearer the real one than the gap without.", "r²SCAN can choose the wrong magnetic order, or give one to a crystal that really has none."], "caution": "Some of these results are doubtful; see the notes after them.", "structure": {"cell": {"a": 5.779, "b": 5.896, "c": 10.013, "beta": 124.8}, "sites": [["Y", "2a", 0, 0, 0], ["Am", "4e", 0.266, 0.0461, 0.7503], ["Ta", "2d", 0.5, 0, 0.5], ["O", "4e", 0.1699, 0.0271, 0.2664], ["O", "4e", 0.2763, 0.6982, 0.0499], ["O", "4e", 0.3609, 0.2258, 0.0546]], "relaxed_in": "r²SCAN", "starting_structure": "a guess, made by putting other elements into another crystal's structure, with its cell estimated from like compounds, by learned potentials and a fit to DFT's volumes"}, "values": {"electron_mass_mₑ": 1.0, "electron_masses_by_direction_mₑ": {"along b": 0.67, "at 17° from a": 1.1, "at 17° from the normal to the ab plane": 2.0}, "electron_density_of_states_mass_mₑ": 1.1, "effective_density_of_conduction_states_at_300_K_per_cm3": 2.8e+19, "conduction_bottom_at": "Γ", "distance_to_the_next_conduction_band_of_its_spin_eV": 0.07, "hole_mass_mₑ": 18, "hole_masses_by_direction_mₑ": {"at 3° from a": 12, "along b": 22, "at 3° from the normal to the ab plane": 25}, "hole_density_of_states_mass_mₑ": 16, "effective_density_of_valence_states_at_300_K_per_cm3": 1.7e+21, "valence_top_at": "near k = (0.02, 0.49, −0.35)", "distance_to_the_next_valence_band_of_its_spin_eV": 0.0}, "ground_state": {"method": "r²SCAN", "program": "dft", "energy_above_hull_meV_per_atom": 0, "magnetic_order": "antiferromagnetic"}, "notes_on_the_results": {"notes": ["Spin–orbit coupling, which is left out, takes much of r²SCAN's gap, so the real masses may be far from these, and even several times lighter.", "HSE06 puts the valence top at zone-boundary point k = (0, 0.5, 0.5), so the holes' masses may differ from these.", "The gap of these bands, 0.67 eV, is well under HSE06's, 1.63, so their edges may be other states than the real ones, or have other shapes."], "on_the_method": {"known_error": "We have no test on magnets or on bands as narrow as its holes', whose masses depend strongly on the functional, and whose real carriers often hop as small polarons."}}, "run_times": {"this_property": ["r²SCAN single point with band energies, 6 runs (20 atoms, 150 k-points, spin-polarised): from 67 s (bands at 1 k-point) to 6.0 min (bands at 320 k-points) on 16 vCPUs (Intel Xeon), summing to 23 min.", "BoltzTraP2, band interpolation and Boltzmann transport (20 atoms, 36 bands, 572 irreducible k-points): 16 s on 4 vCPUs (AMD EPYC).", "Together these used 6.2 vCPU-hours."]}}